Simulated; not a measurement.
{"material": "amorphous C₆₈H₃₂ at 1.887 g/cm³", "family": "covalent amorphous films", "design": {"base": "C", "second": "H", "second_percent": 32, "third": null, "third_percent": 0, "fourth": null, "fourth_percent": 0, "packing": 69}, "nominal_atomic_percent": {"C": 68.0, "H": 32.0}, "method": "Learned potentials (NEPs) cooled 6 melts of about 131 atoms (starting temperature 4000 K) at 8.8 to 140 K/ps, at the design's density. Of several coolings of each, the amorphous one of lowest energy was annealed by the learned potential PET-MAD. The amorphous ones were 5 from NEP89. r²SCAN+rVV10 then relaxed each glass's atoms at 0 K. Springs hindered gas molecules from forming while it was hot, and where there is Si they also hinder any O from bonding to C or H. The density is an input. So fast a quench leaves far more dangling bonds than a real film has, and the composition may really crystallise or unmix. VASP then calculated the cells in r²SCAN+rVV10 at one k-point, without spin. A cell counts as relaxed if no force is over 0.15 eV/Å. A learned potential proposes how the ions follow a strain or a field, and directions in which it slides are pinned. That can leave one cell's modulus a fifth too high. The moduli are Voigt's averages, an upper bound. Neighbours are counted within 0.4 Å of the sum of their covalent radii but not across four-membered rings, and their means are over the atoms other than hydrogen. The mean bond length averages each kind of bond's median, and leaves out bonds to hydrogen. The formation energy is from the elements' crystals and molecules, whose runs had their own cutoff and k-meshes, with no correction. The electrons' responses are plain r²SCAN's. The spectrum is of independent electrons on a finer mesh, with the empty bands raised by HSE06's shift. The index is at 633 nm, from ε∞ in a finite field, with that spectrum's dispersion. A defect's absorption can pull a cell's index below √ε∞.", "check_against_measurements": {"summary": "Against measurements on deposited films, at their measured densities, this method's mean error, and its root-mean-square error in a change, were: Young's modulus 15% high and 31% (9 cases, and 4 with no value); index 31% high and 76% (10 cases, and 7 with no value); dielectric constant κ 4% low and 23% (13 cases, and 1 with no value). Over amorphous materials of all sorts, they were 1% high and 2% for 50 bond lengths, and 1% high and 13% for 53 coordination numbers. The index did no better than predicting no change. No formation energy or thermal conductivity was compared.", "properties": {"Young's modulus": {"bar": "missed, with an error in a change of 31%, against a bar of 22% and 143% for predicting no change", "least_change_taken_as_resolved": "37%"}, "dielectric constant κ": {"bar": "missed, with an error in a change of 23%, against a bar of 15% and 40% for predicting no change", "least_change_taken_as_resolved": "27%"}, "mean bond length": {"bar": "missed, with an error in a change of 2.7% among films, against a bar of 2% and 22% for predicting no change", "least_change_taken_as_resolved": "4%"}, "mean coordination number": {"bar": "missed, with an error in a change of 13% (15% among films), against a bar of 10% and 69% for predicting no change", "least_change_taken_as_resolved": "17%"}}, "failed": {"refractive index": "an error in a change of 76%, against a bar of 3.5% and 18% for predicting no change"}}, "caution": "Some of these results are doubtful; see the notes after them.", "density_g_per_cm3": {"mean": 1.887, "standard_error": 0.0, "cells": 5}, "youngs_modulus_gpa": {"mean": 134.487, "standard_error": 10.384, "cells": 5}, "mean_coordination": {"mean": 3.22, "standard_error": 0.032, "cells": 5}, "mean_bond_length_angstrom": {"mean": 1.434, "standard_error": 0.012, "cells": 5}, "formation_energy_ev_per_atom": {"mean": 0.213, "standard_error": 0.015, "cells": 5}, "pressure_gpa": {"mean": 3.675, "standard_error": 1.483, "cells": 5}, "reuss_lower_bound_on_youngs_modulus_gpa": 100.974, "neighbours": {"C": {"C": {"number": 2.749, "median_distance_angstrom": 1.434}, "H": {"number": 0.471, "median_distance_angstrom": 1.087}}, "H": {"C": {"number": 1.0, "median_distance_angstrom": 1.087}}}, "notes_on_the_results": {"remarks": ["1 of the 6 melts ended with crystallites or stacked layers, and is left out.", "Cell 1 gave no response to a field. Its gap in r²SCAN is under 0.25 eV, which is too narrow for a finite field.", "Cell 2 gave no response to a field. Its gap in r²SCAN is under 0.25 eV, which is too narrow for a finite field.", "Cell 4 gave no response to a field. Its gap in r²SCAN is under 0.25 eV, which is too narrow for a finite field.", "The cells together hold free molecules, which a real film might lose: 2 C2H6, 1 CH4.", "HSE06's highest filled and lowest empty levels at Γ, which may be a defect's, lie 0.31, 0.42, 0.40 eV apart in the cells. It puts the six levels on each side of the gap 0.51 eV further apart, on average, than r²SCAN does."]}, "run_times": ["melt and quenches on learned NEPs in LAMMPS, and an anneal on PET-MAD-S 1.6, 6 runs (131 to 132 atoms): 4,534 to 11,107 s each on 4 vCPUs (AMD EPYC, Intel Xeon).", "r²SCAN+rVV10 relaxation in VASP, 5 runs (131 to 132 atoms): 330 to 842 s each on 16 vCPUs (AMD EPYC, Intel Xeon).", "a step, with no result, 3 runs: 70 to 73 s each on 16 vCPUs (AMD EPYC).", "r²SCAN+rVV10 elastic constants in VASP, 5 runs (131 to 132 atoms): 614 to 3,590 s each on 16 vCPUs (AMD EPYC, Intel Xeon).", "HSE06 levels in VASP, 3 runs (131 atoms): 116 to 245 s each on 16 vCPUs (AMD EPYC).", "r²SCAN optical spectrum in VASP, 3 runs (131 atoms): 331 to 605 s each on 16 vCPUs (AMD EPYC, Intel Xeon)."]}